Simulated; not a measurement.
{"formula": "Rb2TlNp2O7", "space_group": "P-1", "property": "Mössbauer parameters", "of": {"nucleus": "237Np"}, "method": {"name": "r²SCAN", "program": "dft", "known_error": "In our tests its isomer shifts missed 6 measured ones by 6 mm/s on average, of a range of 92."}, "notes": ["The parameters are for atoms at rest. They are calculated with harder PAW data than usual. Velocities are for the γ ray of 59.54 keV. They are calculated without the U, on the structure and in the magnetic order that r²SCAN+U gave. The coupling is eQVzz, for the ground level's tabulated quadrupole moment Q of +3886 mb (Stone, IAEA, INDC(NDS)-0833, 2021). A site's number counts its element's sites in the structure's order.", "The isomer shift is against NpAl₂, from the density at the nucleus by a straight line that is fitted to the measured shifts of 6 sites. So few sites, of which only one is in a metal, make the known error itself unsure. The one of Np(VI) was missed by 16 mm/s when it was left out of the fit. We haven't compared this nucleus's calculated couplings with measured ones.", "Spin–orbit coupling is left out, which can move the gradients at and beside Tl and Np. In our tests it moved some heavy elements' by next to nothing, and Bi's in Bi₂Se₃ by over half.", "The gradients are those of the magnetic state, whose order, uneven filling of the orbitals or slight distortion can give a site a gradient or an asymmetry that the structure's symmetry forbids.", "The line was fitted to shifts from −57 to +35 mm/s, so one outside that range may be further off.", "The remaining notes are on the crystal's structure and ground state.", "The ground state's moments on neptunium are the spins alone, without the orbital moments that spin–orbit coupling brings. The real moments on neptunium, and their order, may be quite different, or they may vanish.", "With spin–orbit coupling a gap in r²SCAN+U is usually too narrow, so it needn't be nearer the real one than the gap without.", "r²SCAN+U can choose the wrong magnetic order, or give one to a crystal that really has none.", "With a U, an order of the f orbitals can distort a crystal far more than it really does."], "caution": "The crystal's structure or ground state is in some doubt; see the notes after the results.", "structure": {"cell": {"a": 6.139, "b": 6.144, "c": 11.686, "alpha": 89.85, "beta": 74.94, "gamma": 89.98}, "sites": [["Rb", "2i", 0.0595, 0.25, 0.3804], ["Rb", "2i", 0.4404, 0.2495, 0.6193], ["Tl", "2i", 0.2505, 0.2505, 0.0001], ["Np", "2i", 0.1554, 0.7505, 0.188], ["Np", "2i", 0.3468, 0.7494, 0.8075], ["O", "2i", 0.0687, 0.7526, 0.3572], ["O", "2i", 0.1069, 0.9876, 0.8096], ["O", "2i", 0.1078, 0.512, 0.8099], ["O", "2i", 0.2466, 0.7484, 0.0102], ["O", "2i", 0.4152, 0.4892, 0.1898], ["O", "2i", 0.4163, 0.0134, 0.19], ["O", "2i", 0.434, 0.7493, 0.6334]], "relaxed_in": "r²SCAN+U (U = 1 eV on Np)", "starting_structure": "a calculated one from the Alexandria database"}, "values": {"sites": {"Np1": {"isomer_shift_mm_per_s": -33, "quadrupole_coupling_mm_per_s": null}, "Np2": {"isomer_shift_mm_per_s": -58, "quadrupole_coupling_mm_per_s": null}}, "mean_isomer_shift_mm_per_s": -46}, "ground_state": {"method": "r²SCAN+U", "program": "dft", "energy_above_hull_meV_per_atom": 42, "magnetic_order": "antiferromagnetic"}, "notes_on_the_results": {"notes": ["At Np1 the calculation gives a quadrupole coupling eQVzz of +45.36 mm/s, from Vzz = +23.2 towards a neighbouring O and η = 0.12, with Vzz in 10²¹ V/m².", "At Np2 the calculation gives a quadrupole coupling eQVzz of +33.15 mm/s, from Vzz = +16.9 towards a neighbouring O and η = 0.10, with Vzz in 10²¹ V/m².", "No quadrupole coupling is given as a value, since the f shell may be partly filled, and this calculation can't be relied on for which of its orbitals are filled.", "No hyperfine field is given, since at Np it usually comes mostly from the 5f electrons' orbital moment, which needs spin–orbit coupling.", "The remaining notes are on the crystal's structure and ground state.", "The crystal's structure is within 0.1 Å of space group Cmcm.", "The crystal's relaxation began in space group I4/mmm with 12 atoms in the primitive cell, and didn't keep that symmetry.", "The electrons with a U may settle in several states, and this is the lowest that a search found in this cell."]}, "run_times": {"this_property": ["r²SCAN single point, 2 runs (24 atoms, spin-polarised): 66 s (24 k-points) and 4.0 min (96 k-points) on 16 vCPUs (Intel Xeon).", "r²SCAN single point with electric field gradients (24 atoms, 96 k-points, spin-polarised, 800 eV cutoff): 7.1 min on 16 vCPUs (Intel Xeon).", "Together these used 3.3 vCPU-hours."]}}